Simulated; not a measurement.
{"formula": "PdCu3", "space_group": "Pm-3m", "property": "relaxed structure and ground state", "method": {"name": "PBE0", "program": "dft", "in_general": "The crystal is relaxed with density functional theory in a plane-wave PAW code, using PBE0, a hybrid functional with a quarter of exact exchange, with spin. DFT starts from a learned potential's guess (PET-MAD or PET-OMat) where that lies near the starting structure, and from the starting structure too where the guess goes far. A few collinear magnetic orders are tried wherever a moment survives, and the relaxation keeps the starting symmetry unless such an order lowers it. All this is at 0 K, for perfectly ordered crystals, without zero-point energy, spin–orbit coupling, a Hubbard U or long-range dispersion forces. Here r²SCAN relaxes each crystal first and searches its magnetic orders. PBE0 then relaxes it again on a coarser k-mesh, and its energy is corrected to the usual mesh by the change that r²SCAN shows between the two. In HSE06, where we tested it, that leaves an error of about 2 meV per atom in an insulator, and up to 20 in a metal. Where both functionals give a crystal no moments and a gap of over 0.15 eV, and r²SCAN shows that the coarser mesh displaces its structure, that is corrected in the same way."}, "notes": ["PBE0 began from r²SCAN's result, and ran on a coarser k-mesh. Its energy is corrected to the usual mesh by the change that r²SCAN shows between the two, which in a metal leaves it uncertain by 5 to 20 meV per atom."], "values": {"volume_Å3_per_atom": 12.79, "density_g_per_cm3": 9.64, "formation_energy_eV_per_atom": -0.156, "band_gap_eV": 0.0, "magnetic_order": "none"}, "structure": {"cell": {"a": 3.712}, "sites": [["Pd", "1a", 0, 0, 0], ["Cu", "3c", 0, 0.5, 0.5]], "relaxed_in": "PBE0", "starting_structure": "a measured one from the Crystallography Open Database", "before_relaxation": {"space_group": "Pm-3m", "cell": {"a": 3.69}, "sites": [["Pd", "1a", 0, 0, 0], ["Cu", "3c", 0, 0.5, 0.5]]}}, "measured": ["Measured at an unlisted temperature: a = 3.690 Å (Wyckoff, The Structure of Crystals, second edition, 1931; COD 5910109). Cells that old were often given in kX units, and so may be 0.2% too short. The relaxed volume is 1.8% larger."], "notes_on_the_results": {"notes": ["Relaxed PdCu₃: space group Pm-3m, 4 atoms in the primitive cell, 12.79 Å³ per atom, 9.64 g/cm³", "Neighbours: Pd has 12 Cu at 2.63 Å [cuboctahedron]. Cu has 4 Pd at 2.63 Å and 8 Cu at 2.63 Å [cuboctahedron]. The shortest Pd–Pd distance is 3.71 Å.", "Formation energy: −0.156 eV per atom, from fcc Pd (space group Fm-3m, ferromagnetic in the lowest state that our search found in PBE0, unlike the real metal) and fcc Cu (space group Fm-3m).", "Magnetism: no moments. No lower state with moments came from a search in r²SCAN, or from a start with high spins in PBE0.", "r²SCAN had relaxed the crystal to 12.39 Å³ per atom.", "Band gap (PBE0): none, so it is a metal."]}, "run_times": {"this_calculation": ["r²SCAN single point, 6 runs (4 atoms): from 3 s (686 k-points, light settings) to 7 s (4,394 k-points) on 4 vCPUs (AMD EPYC), summing to 26 s.", "r²SCAN relaxation, 2 runs (4 atoms): 6 s (686 k-points, 5 steps) and 9 s (4,394 k-points, 4 steps) on 4 vCPUs (AMD EPYC).", "PBE0 single point, 3 runs (4 atoms, 500 k-points): from 26 s to 69 s (spin-polarised) on 16 vCPUs (Intel Xeon), summing to 2.6 min.", "PBE0 relaxation (4 atoms, 500 k-points, 6 steps): 4.7 min on 16 vCPUs (Intel Xeon).", "Together these used 2.0 vCPU-hours."]}}